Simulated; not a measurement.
{"formula": "Ca2FeReO6", "space_group": "P2_1/c", "property": "magnetic ordering temperature, exchange couplings and magnons", "method": {"name": "r²SCAN linear response, with a classical Monte Carlo", "program": "The DFT code and UppASD 6.0.2", "known_error": "On insulators it came within a fifth of the measured ordering temperature for 10 of 16 in our first test, but within a quarter for only 3 of 11 in a second, where it gave 0.5 to 5 times the measured one."}, "notes": ["The spins are turned slightly, with all the electrons free to relax, and the energy is mapped on E = −Σ J e·e over pairs of unit vectors, so a positive J favours parallel spins.", "The response is on a k-mesh of 432 points, with 212 empty bands and a smearing of 0.1 eV.", "The response leaves out the U with which the crystal was relaxed.", "The Curie–Weiss temperature is much rougher than an ordering temperature, and can have the wrong sign where couplings compete.", "The values leave out spin–orbit coupling.", "The remaining notes are on the crystal's structure and ground state.", "The magnetic orders were compared without spin–orbit coupling, which is strong on Re, and can change which is lowest.", "r²SCAN+U can choose the wrong magnetic order, or give one to a crystal that really has none."], "caution": "The crystal's structure or ground state is in some doubt; see the notes after the results.", "structure": {"cell": {"a": 5.416, "b": 5.641, "c": 9.308, "beta": 124.95}, "sites": [["Ca", "4e", 0.2325, 0.0593, 0.7465], ["Fe", "2a", 0, 0, 0], ["Re", "2d", 0.5, 0, 0.5], ["O", "4e", 0.1619, 0.1896, 0.4518], ["O", "4e", 0.2736, 0.7215, 0.4515], ["O", "4e", 0.3489, 0.0298, 0.2543]], "relaxed_in": "r²SCAN+U (U = 2.5 eV on Fe)", "starting_structure": "a calculated one from the Materials Project"}, "values": {"curie_temperature_K": null}, "measured": ["The measured magnetic order is ferrimagnetic, with Fe and Re moments opposed, at 2 K, by neutron diffraction, on a powder (Westerburg et al., arXiv:cond-mat/0004275, 2000).", "The measured Curie temperature is 539 K, by thermogravimetry, on a polycrystal (Alamelu et al., Journal of Applied Physics, 2002).", "A real order can be non-collinear, or repeat over a longer distance than any of the few arrangements that are calculated."], "ground_state": {"method": "r²SCAN+U", "program": "dft", "energy_above_hull_meV_per_atom": 0, "magnetic_order": "ferrimagnetic"}, "notes_on_the_results": {"notes": ["Since this calculation closes the gap, none of the figures below is given as a value.", "In this calculation it is a metal, although the ground state has a gap, so what follows are a metal's couplings and may be far from the insulator's. Its spins are Fe 3.00 μB, with what they induce around them. The moment on Re (0.59 μB) counts as induced, and not as a spin.", "The chief couplings in meV, each with the first atom's number of such neighbours: Fe–Fe +7.8 (2 at 5.42 Å), +10.8 (4 at 5.44 Å), +10.8 (4 at 5.48 Å), +10.7 (2 at 5.64 Å), +3.4 (2 at 7.63 Å), +1.6 (4 at 7.82 Å).", "All of one atom's couplings add up to: Fe +140 meV. The model fades them out between 7 and 14 Å, and each sum is of the faded ones, though the chief couplings are given whole.", "In the model this order is stable against every small turn, so no spiral, canting or other order lies lower.", "In a classical Monte Carlo (UppASD) it orders at 443 K, against 542 K in mean field. The Curie–Weiss temperature is +542 K.", "Magnons, by UppASD's linear spin-wave theory without anisotropy: their band is 119 meV wide, and the stiffness D of ħω = Dq² is 532 meV Å², the geometric mean of three principal values that run from 450 to 590. That is an exchange stiffness A of 5.5 pJ/m. The higher magnons would be broadened by the electrons' spin flips.", "The remaining notes are on the crystal's structure and ground state.", "The crystal has moments on Re, which has no U, and in our tests on such compounds so narrow a gap in r²SCAN+U was typically a seventh of HSE06's."]}, "run_times": {"this_property": ["r²SCAN single point (20 atoms, 72 k-points, spin-polarised, light settings): 14 s on 16 vCPUs (AMD EPYC).", "r²SCAN single point with exchange couplings (20 atoms, 432 k-points, spin-polarised): 49 min on 16 vCPUs (AMD EPYC).", "UppASD, classical Heisenberg Monte Carlo temperature scan with the model's ground state and spin waves (2 spins and 86 couplings per cell, supercells of some thousands of spins): 29 s on 16 vCPUs (AMD EPYC).", "Together these used 13 vCPU-hours."]}}